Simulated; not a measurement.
{"formula": "Ti5Rh", "space_group": "Cmmm", "property": "magnetic ground state among collinear orders", "method": {"name": "r²SCAN", "program": "dft", "known_error": "On metals with no moment on V to Ni or in an f shell in our tests, it told rightly whether a magnet has a net moment or is an antiferromagnet in 4 of 7, gave moments to 7 of 18 that have no magnetic order, and made weak magnets' moments several times too large. Its competing phases and elements may have used any of our builds. Put on one zero, their energies agreed within 0.13 meV per atom in nine of ten, but about one magnetic run in fifty ended in another state."}, "notes": ["The moments are spins alone, and a site's is that within a sphere whose radius is about 0.4 of its atom's shortest bond.", "A label such as Ti1 counts that element's sites, in the structure's order.", "r²SCAN can give a metal moments that are too large, or that the real one lacks, and can choose the wrong order."], "caution": "Some of these results are doubtful; see the notes after them.", "values": {"magnetic_order": "antiferromagnetic", "kind_of_order_is_decided_in_this_method": true, "net_moment_μB_per_formula_unit": 0.0, "site_moments_μB": {"Ti1": [0.05, -0.05], "Ti2": [0.98, -0.98], "Ti3": [0.28, -0.28]}, "list_of_orders": [{"order": "parallel spins (0.4 to 0.9 μB on only 3/5 of the Ti)", "energy_meV_per_magnetic_atom": 0}, {"order": "spins opposed in half of the Ti2–Ti2 pairs at 2.69 Å, none at 4.53 Å and all at 4.57 Å (0.9 μB on only 2/5 of the Ti)", "energy_meV_per_magnetic_atom": 7.4}, {"order": "spins opposed in none of the Ti2–Ti2 pairs at 2.69 Å, all at 4.53 Å and none at 4.57 Å (0.9 μB on only 2/5 of the Ti)", "energy_meV_per_magnetic_atom": 14.4}, {"order": "the ground state's order (spins opposed in half of the Ti2–Ti2 pairs at 2.69 Å, half of the Ti2–Ti3 pairs at 2.79 Å, all of the Ti2–Ti2 pairs at 4.53 Å and none at 4.57 Å)", "energy_meV_per_magnetic_atom": 21}, {"order": "spins opposed in all of the Ti2–Ti2 pairs at 2.69 Å, none of the Ti2–Ti3 pairs at 2.79 Å, none of the Ti2–Ti2 pairs at 4.53 Å, none of the Ti1–Ti1 pairs at 4.57 Å and none of the Ti2–Ti2 pairs at 4.57 Å", "energy_meV_per_magnetic_atom": 87}]}, "structure": {"cell": {"a": 3.137, "b": 13.833, "c": 4.49}, "sites": [["Ti", "2a", 0, 0, 0], ["Ti", "4i", 0, 0.3326, 0], ["Ti", "4j", 0, 0.1602, 0.5], ["Rh", "2c", 0.5, 0, 0.5]], "relaxed_in": "r²SCAN", "starting_structure": "a calculated one from the Alexandria database"}, "ground_state": {"method": "r²SCAN", "program": "dft", "energy_above_hull_meV_per_atom": 62}, "notes_on_the_results": {"notes": ["By their coarse meshes of k-points, the list's energies can be several meV off.", "Another structure of this formula, one from Alexandria in space group P4/mmm, lies 12 meV per atom below the crystal.", "Spins are opposed in half of the Ti2–Ti2 pairs at 2.77 Å and in all at 3.14 Å. The spins form (110) layers 1.0 to 2.0 Å apart, two up and two down.", "This is the lowest state found from 16 collinear starts. The list's distances and energies, per magnetic atom, are from rougher runs with fewer k-points, on the structure relaxed from parallel spins. With the two compared states relaxed and with the full k-points, this state lies 12.7 meV per magnetic atom below parallel spins. The list leaves out further states, from +33 up. The atoms that count as magnetic here are 2/5 of the Ti.", "In its magnetic order, a distortion strains the crystal by up to 1.0% and shifts atoms by up to 0.02 Å, which is averaged out in the structure that is given."]}}